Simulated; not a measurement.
{"subject": "a clean grain boundary", "material": "Ag (fcc)", "boundary": "Σ9 (771)/(-5-57)[1-10] asymmetric tilt boundary", "method": "Plane-wave PAW DFT in our DFT code, at 0 K, without vibrations or spin–orbit coupling. The cell is a periodic bicrystal of 65 atoms, with two equivalent boundaries about 14 Å apart. r²SCAN relaxed its atoms (to 0.01 eV/Å, from a shaken start in place of the program's test for saddles) and its third vector, with the other two held at r²SCAN's bulk lattice. The boundary's energy is the bicrystal's excess over the perfect crystal, on the same k-points in the plane. The work of separation is the energy to part one boundary into two faces in the same repeat, so it has no plastic work and no larger reconstruction. The faces are as the cut leaves them, and may keep part of the boundary. r²SCAN relaxed the faces on a coarser mesh, and their energy is on the bicrystal's. The values in PBEsol and RPBE are single points on r²SCAN's structures, scaled evenly to each method's own bulk volume. The bicrystal's mesh has 88 k-points, a Gaussian smearing of 0.15 eV is extrapolated to none, and the smooth cutoff's middle is 450 eV in r²SCAN, 450 eV in PBEsol and 450 eV in RPBE. The search for lower electronic states was on for these energies.", "search": "Potentials only proposed the structures. 8,552 trials, many with annealing, varied the grains' slide and the boundary's number of atoms, in repeats of up to 2 coincidence cells. Most ran on the learned potential NEP89, and the learned potential PET-MAD ranked the best. The first two searches, which were independent, ended on the same energy. r²SCAN relaxed 5 candidates, and this is the lowest that ended soundly, or the simplest within 0.003 J/m² plus 0.7% of it. The cut is the weakest that the potential found among 42 flat and wavy ones, with the two weakest compared in r²SCAN.", "lab_check": "This sort missed its lab check, of clean boundaries in metals. The median of three of our higher-energy boundaries stood for a polycrystal. The energies were measured hot, and ours are at 0 K. Works of separation are unchecked.", "our_tests": "These are of samples from all our crystals. Of 62 boundaries searched again, about three times as long and from other seeds, 4 fell by 3 to 5% in energy and no other by over 1%. In 30, grains 1.7 times as thick changed the energy by 1.3% on average (at most 6.5%), and the excess volume by 0.03 Å (10% of its mean). Relaxing 13 again, with no symmetry and the program's own tolerances and test for saddles, left 12 within 0.5%, while one grain of the other transformed. On six, VASP's r²SCAN was within 3% of our DFT code's in the work of separation, and in the energy within 4%, or 0.003 J/m² for a twin of 0.02.", "doubts": ["Some of these results are doubtful; see the notes after them."], "geometry": {"disorientation_deg": 38.9, "lower_grain's_directions": {"x": "[1-10]", "y": "[1 1 -14]"}, "r²SCAN_lattice_constants_A": [4.105, 4.105, 4.105], "in_series": ["the misorientation of the (114) twin, on other planes through [1-10], at 64.8° (the plane's inclination to (114))"]}, "boundary_energy_J_m2": {"r²SCAN": 0.467, "PBEsol": 0.568, "RPBE": 0.366}, "work_of_separation_J_m2": {"r²SCAN": 1.6, "PBEsol": 1.72, "RPBE": 0.9}, "agreement": "The methods agree on the sign of the boundary's energy, and span 43% of r²SCAN's value. The methods agree on the sign of the work of separation, and span 51% of r²SCAN's value.", "r²SCAN_plain_faces": {"about": "r²SCAN relaxed the perfect crystal's slab, 14 Å thick or more and in its smallest repeat, at the flat cut on this plane that the potential found weakest. Where the grains' planes differ, it's the mean of their two slabs. The work to those faces is the work of that cleaving less the boundary's energy.", "work_of_cleaving_the_perfect_crystal_J_m2": 2.06, "work_of_separation_to_those_faces_J_m2": 1.6}, "r²SCAN_form": {"about": "A bond joins atoms within 3.5 Å. An atom is disturbed if its nearest shells, of twelve or more atoms, lie, as a root mean square, over a tenth of the shortest bond from their places in either grain. A hole's radius is the distance from its middle to the nearest nucleus. Counts are for one boundary.", "excess_volume_A3_per_A2": 0.29, "repeat_in_coincidence_cells": 1, "repeat's_area_A2": 41.9, "the_boundary's_plane_is": "no mirror or glide plane", "disturbed_atoms_per_nm2": 31.0, "net_bonds_missing_per_nm2": 16.7, "bonds_cut_in_separation_per_nm2": 31.0, "shortest_distances_A": {"bicrystal": {"Ag–Ag": 2.66}, "bulk": {"Ag–Ag": 2.9}}, "roomiest_hole's_radius_A": {"bicrystal": 2.25, "bulk": 2.05}}, "r²SCAN_sites": {"about": "The 12 most disturbed of the boundary's unlike sites, and then the bulk's.", "columns": ["element", "height_over_the_boundary_A", "in_each_repeat", "bonds", "shortest_bond_A", "mean_bond_A", "voronoi_volume_A3", "bader_charge_e"], "rows": [["Ag", -0.94, 1, 10, 2.81, 2.85, 18.2, -0.02], ["Ag", -0.3, 1, 11, 2.79, 2.9, 18.0, -0.02], ["Ag", 0.14, 1, 12, 2.84, 2.94, 17.9, 0.0], ["Ag", -1.57, 1, 10, 2.66, 2.82, 17.4, -0.02], ["Ag", 0.99, 1, 10, 2.66, 2.87, 18.5, 0.0], ["Ag", 1.32, 1, 11, 2.81, 2.87, 17.6, -0.02], ["Ag", 1.33, 1, 11, 2.83, 2.95, 18.9, 0.02], ["Ag", 2.07, 1, 11, 2.79, 2.84, 16.8, -0.03], ["Ag", -1.26, 1, 11, 2.88, 2.96, 18.9, 0.01], ["Ag", 1.93, 1, 11, 2.84, 2.98, 19.2, 0.02], ["Ag", -1.89, 1, 11, 2.89, 2.92, 18.5, 0.02], ["Ag", -2.61, 1, 11, 2.81, 2.88, 18.0, 0.0], ["Ag", "bulk", null, 12, 2.9, 2.9, 17.3, 0.0]]}, "r²SCAN_other_forms": [{"repeat_in_coincidence_cells": 1, "boundary_energy_J_m2": 0.475, "excess_volume_A3_per_A2": 0.33}], "r²SCAN_structure": {"about": "The relaxed bicrystal, in Cartesian Å. One boundary lies at z = 13.70, and the other at about 2.", "cell": [[2.903, 0.0, 0.0], [1.451, 14.441, 0.0], [0.0, -5.85, 27.402]], "atoms": ["Ag 2.90 9.32 0.42", "Ag 1.45 6.81 0.43", "Ag 2.90 4.39 0.76", "Ag 1.45 1.87 1.62", "Ag 2.90 11.87 2.06", "Ag 2.90 7.63 2.69", "Ag 2.90 -0.27 3.02", "Ag 2.90 3.67 3.32", "Ag 1.45 9.94 3.64", "Ag 1.45 5.84 4.37", "Ag 1.45 1.66 4.65", "Ag 2.90 12.23 4.85", "Ag 2.90 8.08 5.46", "Ag 2.90 3.88 6.06", "Ag 2.90 -0.16 6.23", "Ag 1.45 10.32 6.54", "Ag 1.45 6.10 7.20", "Ag 1.45 1.97 7.60", "Ag 2.90 12.47 7.85", "Ag 2.90 8.34 8.26", "Ag 2.90 4.12 8.92", "Ag 2.90 0.16 9.22", "Ag 1.45 10.56 9.39", "Ag 1.45 6.36 9.99", "Ag 1.45 2.21 10.61", "Ag 1.45 -1.66 10.81", "Ag 2.90 8.60 11.09", "Ag 2.90 4.50 11.81", "Ag 1.45 10.77 12.14", "Ag 2.90 0.27 12.44", "Ag 1.45 6.81 12.77", "Ag 1.45 2.57 13.40", "Ag 1.45 -1.87 13.84", "Ag 1.45 10.05 14.69", "Ag 2.90 7.63 15.03", "Ag 1.45 5.12 15.04", "Ag 1.45 0.33 15.63", "Ag 2.90 2.77 15.78", "Ag 2.90 -2.10 16.38", "Ag 2.90 9.82 17.09", "Ag 1.45 7.36 17.43", "Ag 2.90 4.92 17.67", "Ag 1.45 2.43 18.15", "Ag 2.90 -0.02 18.31", "Ag 1.45 -2.49 18.92", "Ag 1.45 9.44 19.52", "Ag 2.90 6.97 19.86", "Ag 1.45 4.51 20.18", "Ag 2.90 2.03 20.56", "Ag 1.45 -0.43 20.86", "Ag 2.90 -2.93 21.43", "Ag 2.90 9.02 22.00", "Ag 1.45 6.56 22.30", "Ag 2.90 4.08 22.67", "Ag 1.45 1.62 23.00", "Ag 2.90 -0.85 23.34", "Ag 1.45 -3.36 23.94", "Ag 1.45 8.61 24.55", "Ag 2.90 6.16 24.71", "Ag 1.45 3.67 25.19", "Ag 2.90 1.24 25.43", "Ag 1.45 -1.23 25.77", "Ag 2.90 -3.75 26.47", "Ag 1.45 5.82 27.08", "Ag 2.90 8.26 27.22"]}, "notes_on_the_results": {"doubts": ["A lower candidate was set aside, since its grains had distorted to their middles or its relaxation hadn't ended."]}, "run_times": ["search for the boundary's low forms, on the learned potential NEP89 (in LAMMPS) and the learned potential PET-MAD, 4 runs: 775 to 1,079 s each on 16 vCPUs (AMD EPYC, Intel Xeon).", "r²SCAN relaxation of the bulk, in our DFT code (1 atoms): 17 s on 16 vCPUs (AMD EPYC).", "r²SCAN relaxation of one form of the boundary, with single points of it and of the perfect crystal, in our DFT code, 5 runs (64 to 65 atoms): 258 to 630 s each on 16 vCPUs (AMD EPYC, AMD EPYC 9755, Intel Xeon 6975P-C).", "r²SCAN single points of the bicrystal and the perfect crystal, in our DFT code, 2 runs (64 to 65 atoms): 1,254 to 1,834 s each on 16 vCPUs (AMD EPYC, AMD EPYC 9R45).", "search for the weakest cut, on the learned potential PET-MAD (65 atoms): 56 s on 16 vCPUs (AMD EPYC).", "r²SCAN relaxation and single point of the cleaved cell, in our DFT code, 4 runs (34 to 65 atoms): 411 to 1,651 s each on 16 vCPUs (AMD EPYC, Intel Xeon).", "PBEsol relaxation of the bulk, in our DFT code (1 atoms): 20 s on 16 vCPUs (AMD EPYC).", "PBEsol single points of the bicrystal and the perfect crystal, in our DFT code (33 atoms): 2,623 s on 16 vCPUs (Intel Xeon).", "PBEsol single point of the cleaved cell, in our DFT code (65 atoms): 1,205 s on 16 vCPUs (Intel Xeon).", "RPBE relaxation of the bulk, in our DFT code (1 atoms): 13 s on 16 vCPUs (AMD EPYC).", "RPBE single points of the bicrystal and the perfect crystal, in our DFT code (33 atoms): 1,164 s on 16 vCPUs (AMD EPYC).", "RPBE single point of the cleaved cell, in our DFT code (65 atoms): 1,084 s on 16 vCPUs (AMD EPYC).", "search for the perfect crystal's weakest flat cut, on the learned potential PET-MAD (34 atoms): 31 s on 8 vCPUs (AMD EPYC)."]}